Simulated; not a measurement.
{"material": "amorphous SiO₂/largely crystalline HfO₂ with an oxide layer of 75% Po and 25% In", "family": "dipole layers between amorphous silica and largely crystalline hafnia", "design": {"dopant": "Po", "codopant": "In", "share": 25}, "added_cations_1e14_per_cm2": {"In": 1.81, "Po": 5.44}, "method": "Learned potentials made this structure. NEP89 quenched the two films, and PET-MAD relaxed them, and then, with every mass set to 25 u, melted the middle of the stack at 5000 K, held it at 3200 K for 4.5 ps, cooled it to 1400 K in 9 ps and then to 100 K, and relaxed it. r²SCAN in our DFT code at 500 eV (PAW, Γ point, dipole correction) then relaxed it for up to 12 steps, towards 0.12 eV/Å. Atoms tagged 0 stayed where the potentials put them, and those tagged 2 moved as one body. The undoped stacks' and crystalline oxides' values were calculated beforehand in our DFT code, with the same PAW files. A threshold shift is the vacuum step of a blank, which is the same stack with a layer of HfO₂, less this stack's.", "check_against_measurements": {"summary": "This method missed its check against measured shifts twice. At first, against the stack with no layer, only three of La, Al, Y, Mg and Sc had the right sign, where four were asked. The blank was brought in after that, and Ti, Ta, Sr and three lanthanides were tried, the last with Y standing in for them in the melt. Differences between layers were then 0.32 V off (root mean square), where 0.25 was allowed and predicting no change gives 0.44. Against the blank, ten of the 11 shifts were too negative, and two of the three measured as positive weren't reproduced. The most negative shift was about twice the largest reported for it, and for the four new elements with negative measured shifts, differences were no better than predicting none. So the check supports a large change's direction, and not its size. Most measured doses are unknown, and two values are inferred from abstracts. The other elements, and the gap, thickness and energy, are unchecked.", "properties": {"threshold shift": {"bar": "missed, with differences between layers 0.32 V off, where 0.25 was allowed and predicting no change gives 0.44, and two of three measured positive shifts not reproduced", "least_change_taken_as_resolved": "0.75 V"}}}, "limits": "There is no silicon channel, gate metal or fixed charge, and the layer was put at the interface by hand. The potentials have no explicit long-range electrostatics. PET-MAD's energies favour large dipoles more than r²SCAN's do, so it probably exaggerates differences between layers. The slab's free faces can set its gap. The melt's height is fixed by an assumed volume for each oxide, which the added thickness mostly repeats.", "zero_of_the_shifts": "The blank only adds HfO₂ to HfO₂, which should shift nothing, yet its vacuum step lies 0.26 ± 0.05 V from that of the stack with no layer, for an unknown cause. So the zero of these shifts is unsure by about that much, and those from the blank were mostly more negative than the measured ones.", "cells": 125, "threshold_shift_V": {"mean": -0.716, "standard_error": 0.068}, "added_thickness_angstrom": {"mean": 2.974, "standard_error": 0.023}, "slab_gap_r2SCAN_plus_HSE06_opening_eV": {"mean": 3.703, "standard_error": 0.093}, "energy_per_cation_from_crystalline_oxide_eV": {"mean": 0.042, "standard_error": 0.031}, "single_cells_shifts_V": [0.59, -1.09, -2.14, -0.71, -0.14, -0.4, -0.48, -1.58, -1.02, -0.66, -1.06, -0.05, 0.06, -1.29, -0.75, 0.0, -0.97, -0.43, -0.79, 0.07, -0.39, -0.49, -0.24, -0.67, 0.67, -0.22, -1.53, -1.68, -0.82, 0.05, -1.23, 0.63, -0.98, -0.88, -1.37, -0.09, -1.84, -1.07, 0.54, -0.57, -0.42, -0.84, -0.81, -1.38, -0.15, 0.27, -0.24, -0.0, -1.83, -0.4, -0.04, -1.23, 0.19, -2.2, -0.49, -0.71, -1.05, -0.24, -1.95, -0.96, -1.16, -0.47, -0.31, -1.41, -1.63, -0.65, 0.46, -0.67, -1.58, -1.33, 0.01, 0.52, -0.54, -0.33, -1.07, -0.88, -0.16, -1.59, -2.06, -0.5, -0.87, -1.14, -1.93, 0.02, -2.01, -0.29, -1.02, -1.54, -2.84, 0.22, -2.19, -0.32, 1.19, -0.85, -1.94, -0.49, -1.38, -2.63, -0.14, -0.92, 0.47, -0.73, 0.37, -0.46, -1.65, -1.32, -0.52, -0.28, -1.22, -1.73, -0.65, -0.06, 0.61, -1.2, -1.3, -0.2, 0.11, 0.04, -1.32, 0.44, -0.66, -0.48, -0.57, -0.61, -0.64], "report": "Means over 125 cells, each ± its standard error. Learned potentials melted, quenched and relaxed them, and r²SCAN relaxed their middles further.\nLeft out: 3 because an atom of the melt reached an outer face.\nThreshold shift from the blank: −0.72 ± 0.07 V. Single cells scatter by 0.76 V, with quartiles of −1.23, −0.66 and −0.20 V.\nThat is a dipole of −0.26 ± 0.02 D for each added cation, counted positive where the hafnia's side is positive.\nFrom the stack with no layer, the shift would be −0.45 ± 0.07 V. The check against measurements didn't settle which zero is better.\nFormal ionic charges on the same atoms, with no electronic screening, would give −5.86 ± 0.54 V from the blank.\nIn 4 of the cells, HSE06 at fixed atoms moves the shift by −0.07 ± 0.02 V. That isn't included.\nNo measured shift was compared for In.\nNo measured shift was compared for Po.\nIn: effective coordination number 4.8, with In–O bonds of 2.13 Å. Of its oxygens, 31% also bind Si and 57% Hf. Its depths have a standard deviation of 2.1 Å.\nPo: effective coordination number 3.8, with Po–O bonds of 2.10 Å. Of its oxygens, 34% also bind Si and 53% Hf. Its depths have a standard deviation of 2.1 Å.\nAgainst the stack with no layer, Si–O–Si bridges change by −2.2 ± 0.2 a cell, and oxygens on just one Si by +4.6 ± 0.4. Against the blank, whose HfO₂ itself opens about two bridges, they change by −0.1 ± 0.2 and +0.5 ± 0.4.\nCells with an O–O bond: 4.\nThickness added to the stack with no layer: +2.97 ± 0.02 Å. The melt was held 2.93 Å taller, by an assumed 40.4 Å³ for each added cation with its oxygen, so this thickness mostly repeats an input.\nGap of the whole slab: 3.70 ± 0.09 eV, against 5.10 in the blank. It is r²SCAN's mean of 2.81 eV, plus the 0.90 eV that HSE06 adds in 4 of the cells.\nIn r²SCAN the highest filled state lies 92% on O, with 46% in the two unmelted outer layers. In r²SCAN the lowest empty state lies 47% on O, 44% on Po, with 2% in the two unmelted outer layers. A state's shares are as our DFT code divides it among the atoms, and another division would give other shares.\nEnergy to take in a cation from In₂O₃ (space group 206, relaxed in r²SCAN in VASP) and PoO₂ (space group 225, relaxed in r²SCAN in VASP): +0.04 ± 0.03 eV. It includes what the fast quench leaves in the glass.\nr²SCAN's root mean square force on the melted atoms was 0.42 eV/Å before it relaxed them. The largest force left in a cell has a median of 0.24 eV/Å, and is at most 2.49.", "run_times": ["melt and quench of 2 cells with the learned potential PET-MAD, 64 runs (167 atoms): 2,156 to 4,934 s each on 4 vCPUs (AMD EPYC, Intel Xeon).", "r²SCAN relaxation in our DFT code, 125 runs (167 atoms): 555 to 2,486 s each on 16 vCPUs (AMD EPYC, Intel Xeon).", "HSE06 single point in our DFT code, 4 runs (167 atoms): 668 to 1,699 s each on 16 vCPUs (AMD EPYC, Intel Xeon)."]}